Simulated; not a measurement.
{"formula": "Y3Au3Sb4", "space_group": "I-43d", "property": "band gap under pressure", "method": {"name": "r²SCAN, from cells of slightly less and more volume with the shape and atoms relaxed, at 0 K", "program": "dft", "known_error": "In our tests of r²SCAN on nine mostly stiff crystals without moments, the gap's dE/d ln V was on average 1.0 eV from the measured one and its dE/dP 7 meV per GPa, though a soft crystal's error per GPa can be many times that."}, "notes": ["The slopes leave out spin–orbit coupling, which can change them."], "caution": "Some of these results are doubtful; see the notes after them.", "structure": {"cell": {"a": 9.908}, "sites": [["Y", "12a", 0.375, 0, 0.25], ["Au", "12b", 0.875, 0, 0.25], ["Sb", "16c", 0.0867, 0.0867, 0.0867]], "relaxed_in": "r²SCAN", "starting_structure": "a measured one from the Crystallography Open Database"}, "values": {"gap_slope_with_pressure_meV_per_GPa": 0.0, "gap_slope_with_log_volume_eV": 0.0, "least_direct_gap_slope_with_log_volume_eV": -1.3, "hydrostatic_bulk_modulus_GPa": 86.2}, "ground_state": {"method": "r²SCAN", "program": "dft", "energy_above_hull_meV_per_atom": 0, "band_gap_eV": 0.79, "band_gap_with_spin_orbit_eV": 0.72, "magnetic_order": "none"}, "notes_on_the_results": {"notes": ["With 2% less and more volume (steps of 0.02 in ln V), and the shape and atoms relaxed, the pressure changes by +1.80 and −1.64 GPa, which is a bulk modulus of 86.2 GPa.", "The r²SCAN gap changes by −2 meV when squeezed and by −2 meV when stretched, so dE/d ln V is 0.00 eV and dE/dP is 0.0 meV per GPa. The two sides differ, so that slope is rough.", "The least direct gap changes by +26 meV when squeezed and by −26 meV when stretched, so its dE/d ln V is −1.30 eV and its dE/dP is 15.0 meV per GPa.", "A slope of under 1 eV in the volume is within the method's error, so even its sign is unsure.", "The remaining notes are on the crystal's structure and ground state.", "Without spin–orbit coupling, a narrow gap in r²SCAN of a compound of Sb, Te, Hg or Tl can be too wide as well as too narrow."]}, "run_times": {"this_property": ["r²SCAN relaxation in a fixed cell, 3 runs (20 atoms, 5×5×5 k-mesh): from 13 s (1 step) to 23 s (3 steps) on 16 vCPUs (AMD EPYC), summing to 54 s.", "r²SCAN single point with band energies, 4 runs (20 atoms, 4×4×4 k-mesh): from 27 s to 30 s (both of those: bands at 10 k-points) on 4 vCPUs (AMD EPYC), summing to 1.9 min.", "Together these used 22 vCPU-minutes."]}}